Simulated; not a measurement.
{"formula": "HfZrCu6", "space_group": "R-3", "property": "orbital make-up of the electronic states", "method": {"name": "r²SCAN, with Löwdin's projections of the states", "program": "our DFT code", "known_error": "In our tests on 61 crystals, our DFT code and VASP agreed within 0.05 eV on a centre and 1 point on a share nine times in ten, but another choice of orbitals often changes a share by 10 to 60% of itself, and typically moves a centre by 0.1 eV, or by 0.3 for an early metal's d and 0.7 for a metal's p."}, "notes": ["Our DFT code projects the states on free atoms' orbitals, made orthogonal by Löwdin's method, and our own script averages over energy, so counts and shares are approximate.", "A shell's centre is the mean energy of the middle 80% of its filled states, over all its element's atoms, and its marks are the means around their 10% and 90% points. Its count includes its share of the bonds, so a formally empty shell has one too.", "Energies are from the Fermi level, and states are counted down to −12 eV, or −17 for Hf 5d and Zr 4d. A shell may have gaps between its marks, so its centre is a mean and needn't be a level. Weight in a distant band can pull a mark far out, and the centre too.", "Densities of states are of both spins, and are converged to about 5%, except beside narrow peaks and in dips. Those at the Fermi level are averaged over about 0.1 eV, so beside a steep edge they take in its tail.", "The rest of the states lies in shells that aren't named, such as most elements' outer s, or in no orbital, as between the atoms. Most metals' empty p shells aren't projected on, so their neighbours' counts and shares take in part of that weight.", "These states are calculated without spin–orbit coupling, which would split Hf 5d."], "values": {"filled_shells": {"Hf 5d": {"electrons_per_atom": 3.4, "centre_eV": -2.92, "lower_mark_eV": -5.6, "upper_mark_eV": -0.5}, "Zr 4d": {"electrons_per_atom": 3.4, "centre_eV": -2.82, "lower_mark_eV": -5.5, "upper_mark_eV": -0.5}, "Cu 3d": {"electrons_per_atom": 9.7, "centre_eV": -3.66, "lower_mark_eV": -4.8, "upper_mark_eV": -2.6}}, "states_at_the_fermi_level_per_eV_per_atom": 0.68, "mean_states_per_eV_per_atom_in_ranges_from_the_fermi_level": {"−1.5 to 0 eV": 0.4, "−0.3 to 0 eV": 0.49, "0 to 0.3 eV": 0.69, "0 to 1.5 eV": 0.5}, "shares_at_the_fermi_level_percent": {"Zr 4d": 29, "Hf 5d": 25, "Cu 3d": 18, "the rest": 28}, "states_at_the_fermi_level_per_eV_per_atom_of_its_element": {"Hf 5d": 1.34, "Zr 4d": 1.55, "Cu 3d": 0.16}}, "structure": {"cell": {"a": 7.422, "c": 7.124}, "sites": [["Hf", "3a", 0, 0, 0], ["Zr", "3b", 0, 0, 0.5], ["Cu", "18f", 0.0016, 0.296, 0.7511]], "relaxed_in": "r²SCAN", "starting_structure": "a calculated one from the Alexandria database"}, "ground_state": {"method": "r²SCAN", "program": "our DFT code", "energy_above_hull_meV_per_atom": 81, "magnetic_order": "none"}, "notes_on_the_results": {"notes": ["Within 1.5 eV of the Fermi level the density of states, per eV and atom and averaged over about 0.1 eV, is highest (0.74) at the upper end of that range. Within 1.5 eV of the Fermi level it is lowest (0.17) at −0.70 eV."]}, "run_times": {"this_property": ["Our DFT code, r²SCAN single point with density of states (8 atoms, 8×8×8 k-mesh, 14×14×14 k-mesh for the density of states): 39 s on 16 vCPUs (Intel Xeon)."]}}